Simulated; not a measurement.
{"formula": "Rb2K2ZnSb2", "space_group": "R-3m", "property": "effective masses", "method": {"name": "r²SCAN+rVV10 without spin–orbit coupling or phonons, as the bare bands' conductivity masses, averaged over each edge's carriers at 300 K", "program": "The DFT code and BoltzTraP2 26.3.1", "known_error": "In our tests against HSE06 with spin–orbit coupling, r²SCAN's mean masses were 8% off for the electrons of 12 semiconductors and 13% off for the holes of nine, which were mostly too light."}, "notes": ["A carrier's mass is the harmonic mean over directions.", "The distance to the next band is the least at one k-point, among the states within 0.1 eV of the edge.", "Spin–orbit coupling on its heavy atoms can change the masses markedly.", "Coordinates of k are in the reciprocal axes of the conventional cell.", "The remaining notes are on the crystal's structure and ground state.", "The gap in r²SCAN+rVV10 is typically 20 to 30% too narrow, by our tests."], "caution": "Some of these results are doubtful; see the notes after them.", "values": {"electron_mass_mₑ": 0.26, "electron_masses_by_direction_mₑ": {"in the ab plane": 0.28, "along c": 0.23}, "electron_density_of_states_mass_mₑ": 0.26, "effective_density_of_conduction_states_at_300_K_per_cm3": 3.3e+18, "conduction_bottom_at": "Γ", "distance_to_the_next_conduction_band_eV": 1.31, "hole_mass_mₑ": 2.8, "hole_masses_by_direction_mₑ": {"in the ab plane": 2.3, "along c": 4.7}, "hole_density_of_states_mass_mₑ": 6.5, "effective_density_of_valence_states_at_300_K_per_cm3": 4.1e+20, "valence_top_at": "zone-boundary point k = (0, 0.5, 1)", "distance_to_the_next_valence_band_eV": 0.0}, "structure": {"cell": {"a": 6.101, "c": 28.515}, "sites": [["Rb", "6c", 0, 0, 0.3769], ["K", "6c", 0, 0, 0.2087], ["Zn", "3a", 0, 0, 0], ["Sb", "6c", 0, 0, 0.0866]], "relaxed_in": "r²SCAN+rVV10", "starting_structure": "a calculated one from the Open Quantum Materials Database"}, "ground_state": {"method": "r²SCAN+rVV10", "program": "dft", "energy_above_hull_meV_per_atom": 21, "magnetic_order": "none"}, "notes_on_the_results": {"notes": ["With spin–orbit coupling the valence top is at Γ, so the holes' masses may differ from these."]}, "run_times": {"this_property": ["r²SCAN+rVV10 single point with band energies, 2 runs (7 atoms, 32 k-points): 18 s (bands at 28 k-points) and 18 s (bands at 47 k-points) on 4 vCPUs (Intel Xeon).", "r²SCAN+rVV10 single point with band energies, 4 runs (7 atoms, 32 k-points): from 5 s (bands at 175 k-points) to 11 s (bands at 320 k-points) on 16 vCPUs, summing to 35 s.", "BoltzTraP2, band interpolation and Boltzmann transport (7 atoms, 3 bands, 426 irreducible k-points): 10 s on 4 vCPUs (AMD EPYC).", "Together these used 12 vCPU-minutes."]}}